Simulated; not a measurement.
{"material": "amorphous Si₅₄Sr₃₇Y₉ oxynitride with 39% N", "family": "silicate, aluminate and oxynitride glasses", "design": {"Al": 0, "Mg": 0, "Sr": 37, "La": 0, "Y": 9, "Sc": 0, "Ta": 0, "Ti": 0, "nitrogen": 39}, "nominal_atomic_percent": {"Si": 23.21, "Sr": 15.9, "Y": 3.87, "O": 34.78, "N": 22.24}, "method": "A learned potential (a NEP fitted to r²SCAN) cooled 16 melts of about 400 atoms from 3875 K at 7 K/ps in LAMMPS. Anions were kept from pairing in the melts, and any percentage of N in the name is of the anions. The densities and neighbours are the potential's, at 300 K, over the 16 that stayed amorphous. The mean coordination counts the anions around a cation, which lie within 2.1 Å of Si, 3.3 Å of Sr and 3 Å of Y, or 0.1 Å more for nitrogen. The neighbours are counted in the same way. The rest are means over small cells, which the potential quenched faster. r²SCAN in the DFT code relaxed the atoms without spin, in a cell whose volume the potential had set, and HSE06 was run on the result. A gap lies between a cell's highest filled and lowest empty levels at Γ, so tail and defect states count. The formation energy is from the elements' crystals and O₂ and N₂ molecules, with no correction. The quench is many orders of magnitude faster than any real melt's, and the glass has no hydrogen or pores, so a deposited film may be denser or lighter. This composition may crystallise, unmix or lose nitrogen when it is really melted.", "check_against_measurements": {"summary": "This method's density was compared with 56 measurements on bulk silicate, aluminate and oxynitride glasses, of which 23 were new after the potential's last refit. It was 4% low on average and 11% low at worst, in the only glass with Ta, and a change between two glasses was off by 3.7% (root mean square). Only one glass had Ti, and every one with nitrogen also had Mg, Sr, Sc, Y or La. The number density is the same quantity over the known mean mass, so it has the same errors. No deposited film was compared, and nor was any gap, formation energy or coordination number.", "properties": {"density": {"bar": "met", "least_change_taken_as_resolved": "8%"}, "number density": {"bar": "met", "least_change_taken_as_resolved": "8%"}}}, "density_g_per_cm3": {"mean": 3.733, "standard_error": 0.006}, "atoms_per_nm3": {"mean": 69.021, "standard_error": 0.116}, "mean_coordination": {"mean": 5.291, "standard_error": 0.011}, "formation_energy_ev_per_atom": {"mean": -2.404, "standard_error": 0.014}, "r2scan_gap_ev": {"mean": 3.029, "standard_error": 0.147}, "hse06_gap_ev": {"mean": 3.862, "standard_error": 0.155}, "each_glass_density_g_per_cm3": [3.766, 3.713, 3.747, 3.757, 3.714, 3.67, 3.756, 3.753, 3.742, 3.734, 3.698, 3.738, 3.738, 3.719, 3.758, 3.726], "neighbours": {"Si": {"O": {"number": 1.898, "distance_angstrom": 1.666}, "N": {"number": 2.102, "distance_angstrom": 1.727}}, "Sr": {"O": {"number": 4.635, "distance_angstrom": 2.672}, "N": {"number": 2.328, "distance_angstrom": 2.837}}, "Y": {"O": {"number": 4.008, "distance_angstrom": 2.341}, "N": {"number": 2.158, "distance_angstrom": 2.478}}}, "small_cells": {"asked": 6, "relaxed": 6, "with_hse06": 6, "whose_relaxation_ended_early": 0, "with_crystalline_order": 0}, "run_times": ["a learned potential's quench at 7 K/ps in LAMMPS, 4 melts to a run, 4 runs (398 to 400 atoms): 4,088 to 4,334 s each on 4 vCPUs (AMD EPYC).", "a learned potential's quench of 6 small cells in LAMMPS (77 atoms): 294 s on 4 vCPUs (AMD EPYC).", "r²SCAN relaxation, 6 runs (77 to 83 atoms): 40 to 76 s each on 16 vCPUs (Intel Xeon).", "r²SCAN single point, 6 runs (77 to 83 atoms): 10 to 28 s each on 16 vCPUs (Intel Xeon).", "HSE06 single point, 6 runs (77 to 83 atoms): 19 to 35 s each on 16 vCPUs (Intel Xeon)."]}